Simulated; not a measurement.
{"formula": "Rh2PtSn", "space_group": "P4/mmm", "property": "electric field gradients and quadrupole couplings", "method": {"name": "r²SCAN", "program": "dft", "known_error": "These runs use's own PAW data, which differ from the ground state's."}, "notes": ["The gradients are for atoms at rest. Vzz is the tensor's principal value of largest size.", "Spin–orbit coupling is left out, which can move the gradients at and beside Pt and Sn. In our tests it moved some heavy elements' by next to nothing, and Bi's in Bi₂Se₃ by over half.", "We haven't compared a gradient at Pt with measurement, so the known error doesn't cover it."], "caution": "Some of these results are doubtful; see the notes after them.", "structure": {"cell": {"a": 4.003, "c": 3.86}, "sites": [["Rh", "2e", 0, 0.5, 0.5], ["Pt", "1a", 0, 0, 0], ["Sn", "1c", 0.5, 0.5, 0]], "relaxed_in": "r²SCAN", "starting_structure": "a calculated one from the Alexandria database"}, "values": {"sites": {"Rh": {"Vzz_1e21_V_per_m2": -3.97, "asymmetry": 0.18}, "Pt": {"Vzz_1e21_V_per_m2": -9.92, "asymmetry": 0.0, "Vzz_axis": "along c"}, "Sn": {"Vzz_1e21_V_per_m2": -2.75, "asymmetry": 0.0}}}, "ground_state": {"method": "r²SCAN", "program": "dft", "energy_above_hull_meV_per_atom": 6, "magnetic_order": "none"}, "notes_on_the_results": {"notes": ["By Löwdin's projections in the DFT code, Pt's d orbitals hold 8.94 electrons, and dxy + dx²−y² − (dxz + dyz)/2 − dz² is +0.03, with z along the axis of Vzz. These counts move charge from anions to cations, so they compare only between sites with like neighbours, and to about 0.03 electron. A positive imbalance makes Vzz more positive, but uneven p orbitals, which aren't counted, often outweigh it.", "The gradient at Pt is what is left of large parts that cancel.", "At Rh and Sn, a coarser mesh of k-points may change the gradient by up to a quarter, or by 0.04 × 10²¹ V/m² where it is small."]}, "run_times": {"this_property": ["r²SCAN single point with electric field gradients (4 atoms, 15,680 k-points): 58 s on 4 vCPUs (Intel Xeon).", "r²SCAN single point with electric field gradients on a coarser k-mesh as a check (4 atoms, 6,000 k-points): 29 s on 4 vCPUs (Intel Xeon).", "r²SCAN single point (4 atoms, 3,528 k-points): 19 s on 4 vCPUs (AMD EPYC).", "Together these used 7.1 vCPU-minutes."]}}